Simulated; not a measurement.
{"formula": "Li2BiSbSe4", "space_group": "P2/m", "property": "relaxed structure and formation energy", "method": {"name": "r²SCAN", "program": "dft", "known_error": "On compounds other than oxides and halides in our tests, it missed measured formation enthalpies by 0.06 eV per atom and volumes by 1.6% on average. Its competing phases and elements may have used any of our builds. Put on one zero, their energies agreed within 0.13 meV per atom in nine of ten, but about one magnetic run in fifty ended in another state."}, "notes": ["A learned potential took the relaxation's first steps, and DFT finished it. No distortion of lower symmetry was looked for, except any that an order of spins or orbitals brings, so the crystal may be unstable against one.", "The values with spin–orbit coupling rest on a further run, with no atom moved. All the others leave it out. In our tests on four compounds of Pb, formation energies lay 0.12 eV per atom below measured enthalpies on average without the coupling, and 0.03 below with it.", "The hull is built from a list of measured and predicted phases of these elements, in the same method. Most of those were relaxed by a learned potential and then loosely by DFT, which in a few left the potential's cell as it was.", "Without spin–orbit coupling, which lowers free atoms of Tl, Pb, Bi and Po, the cohesive energy is too high.", "A label such as Li1 counts that element's sites, in the structure's order.", "Our list of phases has no other structure of this formula, so none was compared.", "Its two gaps alone don't show whether spin–orbit coupling has inverted the bands.", "Without spin–orbit coupling, the gap in r²SCAN of a compound of Pb, Bi or Po can be far wider than the real one, as it is in PbTe and Bi₂Te₃.", "With spin–orbit coupling a gap in r²SCAN is usually too narrow, unless the bands are inverted, so it needn't be nearer the real one than the gap without."], "structure": {"cell": {"a": 7.001, "b": 4.081, "c": 7.071, "beta": 109.67}, "sites": [["Li", "1a", 0, 0, 0], ["Li", "1f", 0, 0.5, 0.5], ["Bi", "1e", 0.5, 0.5, 0], ["Sb", "1g", 0.5, 0, 0.5], ["Se", "2m", 0.2383, 0, 0.7409], ["Se", "2n", 0.2413, 0.5, 0.2521]], "relaxed_in": "r²SCAN", "before_relaxation": {"source": "a calculated one from the Alexandria database", "space_group": "P2/m", "cell": {"a": 7.002, "b": 4.105, "c": 7.105, "beta": 109.72}, "sites": [["Li", "1a", 0, 0, 0], ["Li", "1f", 0, 0.5, 0.5], ["Bi", "1e", 0.5, 0.5, 0], ["Sb", "1g", 0.5, 0, 0.5], ["Se", "2m", 0.2362, 0, 0.7403], ["Se", "2n", 0.2394, 0.5, 0.252]]}}, "values": {"formation_energy_eV_per_atom": -0.758, "energy_above_hull_meV_per_atom": 11, "cohesive_energy_eV_per_atom": 3.02, "band_gap_eV": 1.08, "gap_is_direct": false, "least_direct_gap_eV": 1.1, "density_g_per_cm3": 5.76, "volume_Å3_per_atom": 23.78, "magnetic_order": "none", "formation_energy_with_spin_orbit_eV_per_atom": -0.716, "band_gap_with_spin_orbit_eV": 0.71, "least_direct_gap_with_spin_orbit_eV": 0.71, "dimensions_of_bonding": 3, "is_polar": false, "nearest_neighbours_Å": {"Li–Se": 2.81, "Sb–Se": 2.89, "Bi–Se": 2.94}, "neighbours": {"Li1": "6 Se at 2.86 Å [LiSe₆ octahedron]", "Li2": "6 Se (2 at 2.81 and 4 at 2.82 Å) [LiSe₆ octahedron]", "Bi": "6 Se at 2.94 Å [BiSe₆ octahedron]", "Sb": "6 Se at 2.89 Å [SbSe₆ octahedron]", "Se1": "3 Li (2 at 2.82 and 1 at 2.86 Å), 1 Sb at 2.89 Å and 2 Bi at 2.94 Å", "Se2": "3 Li (1 at 2.81 and 2 at 2.86 Å), 2 Sb at 2.89 Å and 1 Bi at 2.94 Å"}, "lowest_mixture_of_other_formulas": [{"formula": "LiBiSe2", "space_group": "R-3m", "share_of_atoms": 0.5, "formation_energy_eV_per_atom": -0.82, "structure_is_by_analogy": true}, {"formula": "LiSbSe2", "space_group": "C2/c", "share_of_atoms": 0.5, "formation_energy_eV_per_atom": -0.718, "structure_is_by_analogy": true}], "energy_above_that_mixture_meV_per_atom": 11}, "notes_on_the_results": {"notes": ["Through its 6 Se, Li1 shares edges with 6 Li, 4 Bi and 2 Sb, and corners with 6 Sb. Through its 6 Se, Li2 shares edges with 6 Li, 2 Bi and 4 Sb, and corners with 6 Bi. Through its 6 Se, Bi shares edges with 6 Li, 2 Bi and 4 Sb, and corners with 6 Li. Through its 6 Se, Sb shares edges with 6 Li, 4 Bi and 2 Sb, and corners with 6 Li.", "The formation energy is relative to bcc Li, rhombohedral Bi, rhombohedral Sb and trigonal Se.", "No moments survive from a start with parallel spins.", "The band gap is indirect, from a point near k = (0.5, 0.07, −0.04) to the zone-boundary point k = (0.5, 0, 0). At their nearest, the two edges' k-points lie 0.11 Å⁻¹ apart. The least direct gap lies at the zone-boundary point k = (0.5, 0, 0). Here k is in the reciprocal axes of the conventional cell."]}, "run_times": {"relaxation_and_ground_state": ["The learned potential PET-MAD, first guess at the structure, which DFT may not use (8 atoms): 16 s on 4 vCPUs (AMD EPYC).", "r²SCAN single point, 3 runs (8 atoms): from 7 s (32 k-points) to 15 s (224 k-points) on 4 vCPUs (AMD EPYC), summing to 32 s.", "r²SCAN relaxation (8 atoms, 54 k-points, 5 steps): 13 s on 4 vCPUs (AMD EPYC).", "r²SCAN single point with band energies, 3 runs (8 atoms, 54 k-points): from 12 s (bands at 48 k-points) to 38 s (bands at 114 k-points) on 4 vCPUs, summing to 68 s.", "r²SCAN+SOC single point with band energies, 2 runs (8 atoms, 32 k-points): 8 s (with a search for the band edges over many further k-points) and 9 s (bands at 15 k-points) on 16 vCPUs (AMD EPYC).", "Together these used 13 vCPU-minutes."]}}